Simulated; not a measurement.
{"formula": "Sr2Ge3", "space_group": "Cmcm", "property": "electric field gradients and quadrupole couplings", "method": {"name": "r²SCAN", "program": "dft", "known_error": "In our tests on 74 crystals, 83 quadrupole couplings of various elements lay typically 10% from the measured ones, and within 25% four times in five, though small ones can be far off."}, "notes": ["The gradients are for atoms at rest. Vzz is the tensor's principal value of largest size. A coupling is the size of eQVzz/h, for the isotope's tabulated quadrupole moment Q (Stone, IAEA, INDC(NDS)-0833, 2021). A site's number counts its element's sites in the structure's order."], "caution": "Some of these results are doubtful; see the notes after them.", "values": {"sites": {"Sr1": {"Vzz_1e21_V_per_m2": -2.05, "asymmetry": 0.37, "isotope": "87Sr", "quadrupole_coupling_size_MHz": 15.1, "highest_NQR_line_MHz": 2.49}, "Sr2": {"Vzz_1e21_V_per_m2": 2.48, "asymmetry": 0.42, "isotope": "87Sr", "quadrupole_coupling_size_MHz": 18.3, "highest_NQR_line_MHz": 3.0}, "Ge1": {"Vzz_1e21_V_per_m2": -9.61, "asymmetry": 0.06, "Vzz_axis": "along a", "isotope": "73Ge", "quadrupole_coupling_size_MHz": 45.5, "highest_NQR_line_MHz": 7.59}, "Ge2": {"Vzz_1e21_V_per_m2": 6.85, "asymmetry": 0.82, "Vzz_axis": "along b (towards a neighbouring Ge)", "isotope": "73Ge", "quadrupole_coupling_size_MHz": 32.4, "highest_NQR_line_MHz": 5.11}, "Ge3": {"Vzz_1e21_V_per_m2": -9.49, "asymmetry": 0.18, "Vzz_axis": "along a", "isotope": "73Ge", "quadrupole_coupling_size_MHz": 45.0, "highest_NQR_line_MHz": 7.47}}}, "structure": {"cell": {"a": 4.708, "b": 27.816, "c": 4.153}, "sites": [["Sr", "4c", 0, 0.0736, 0.25], ["Sr", "4c", 0, 0.7977, 0.25], ["Ge", "4c", 0, 0.3779, 0.25], ["Ge", "4c", 0, 0.4742, 0.25], ["Ge", "4c", 0, 0.6776, 0.25]], "relaxed_in": "r²SCAN", "starting_structure": "a calculated one from the Alexandria database"}, "ground_state": {"method": "r²SCAN", "program": "dft", "energy_above_hull_meV_per_atom": 58, "magnetic_order": "none"}, "notes_on_the_results": {"notes": ["By Löwdin's projections, Ge1's p orbital along the axis of Vzz holds 1.12 electrons, and the two across it 0.84 each on average; Ge2's p orbital along the axis of Vzz holds 0.82 electrons, and the two across it 0.97 each on average; Ge3's p orbital along the axis of Vzz holds 1.15 electrons, and the two across it 0.91 each on average. These counts move charge from anions to cations, so they compare only between sites with like neighbours, and to about 0.03 electron. In our tests such counts followed large changes of a gradient, but not always those of about 10%.", "At Sr1 and Sr2, a coarser mesh of k-points may change the gradient by up to a quarter, or by 0.04 × 10²¹ V/m² where it is small.", "Where the asymmetry is near 1, Vzz's sign and axis say little."]}, "run_times": {"this_property": ["r²SCAN single point with electric field gradients, 2 runs (10 atoms): 17 s (720 k-points) and 30 s (1,568 k-points) on 16 vCPUs (AMD EPYC).", "r²SCAN single point (10 atoms, 336 k-points): 73 s on 4 vCPUs (AMD EPYC).", "Together these used 17 vCPU-minutes."]}}